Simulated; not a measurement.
{"formula": "Gd3MoO7", "space_group": "P2_12_12_1", "property": "altermagnetism and spin splitting", "method": {"name": "r²SCAN+U (U = 2.7 eV on Mo)", "program": "dft", "known_error": "Its classing of a given order agreed with a second analysis for all 137 antiferromagnets in our tests, and r²SCAN overstated the largest splitting by 40% in the one metal that we set against photoemission (Yang et al., arXiv:2405.12575)."}, "notes": ["A mean splitting is over a k-mesh with points where symmetry allows no splitting, which in our tests made it typically 5% too low, and can hide most of a small one.", "The search can miss an order that alternates from cell to cell, which would be no altermagnet. In our tests on 166 altermagnets that such a search had put below all other sorts of order, a missed one cut that lead by over 25% in a quarter of them, and lay below the altermagnet in two.", "The remaining notes are on the crystal's structure and ground state.", "The gap in r²SCAN+U may be too narrow, but a U on Mo or W can also open a gap in a crystal that is really a metal.", "r²SCAN+U can choose the wrong magnetic order, or give one to a crystal that really has none."], "caution": "The crystal's structure or ground state is in some doubt; see the notes after the results.", "structure": {"cell": {"a": 7.488, "b": 7.473, "c": 10.57}, "sites": [["Gd", "4a", 0.0378, 0.0134, 0.2443], ["Gd", "4a", 0.1986, 0.2535, 0.5173], ["Gd", "4a", 0.2169, 0.2444, 0.9673], ["Mo", "4a", 0.0039, 0.4999, 0.7495], ["O", "4a", 0.0007, 0.7673, 0.3826], ["O", "4a", 0.038, 0.7484, 0.116], ["O", "4a", 0.0891, 0.2539, 0.7431], ["O", "4a", 0.1245, 0.5536, 0.6024], ["O", "4a", 0.1799, 0.9625, 0.6245], ["O", "4a", 0.1979, 0.5322, 0.8725], ["O", "4a", 0.2168, 0.961, 0.8725]], "relaxed_in": "r²SCAN+U (U = 2.7 eV on Mo)", "starting_structure": "a calculated one from the Materials Project"}, "values": {"is_altermagnet": true, "largest_spin_moment_within_a_sphere_μB": 6.86, "wave_type": "d", "mean_splitting_in_the_top_1_eV_of_filled_states_eV": 0.002, "mean_splitting_in_the_bottom_1_eV_of_empty_states_eV": 0.003, "largest_splitting_in_those_filled_states_eV": 0.008, "is_clearly_below_other_sorts_of_order": true, "best_other_order_less_best_altermagnet_meV_per_magnetic_atom": 0.8}, "ground_state": {"method": "r²SCAN+U", "program": "dft", "energy_above_hull_meV_per_atom": 3, "magnetic_order": "antiferromagnetic"}, "notes_on_the_results": {"notes": ["In the calculated order, spins are opposed in all of the Gd1–Gd3 pairs at 3.55 Å and in all of the Gd1–Gd2 pairs at 3.61 Å. An element's sites are numbered as they come in the structure. The real crystal's pattern can be another.", "It is an altermagnet, of d-wave type. No translation or inversion takes one spin's atoms to the other's, but a twofold screw rotation does. So the two spins' bands are split, with a sign that changes across two surfaces through Γ. Of the orders that were searched, the best that isn't an altermagnet lies 0.8 meV per Gd higher.", "The splittings leave out spin–orbit coupling, and are between each band and the same band of the other spin at its k-point. The largest splitting found in the top 1 eV of the filled states is 0.008 eV, between −0.17 and −0.16 eV from the valence top, at a point near k = (0.25, 0.25, 0). Bands are paired in order of energy, which understates a splitting where they cross. Here k is in the reciprocal axes of the conventional cell.", "The remaining notes are on the crystal's structure and ground state.", "One compound that might be among its lowest competing phases, Gd₄Mo₄O₁₁ (from the Materials Project, space group Pbam, with 76 atoms in its primitive cell), went uncalculated, so the energy above the hull may be too low."]}}